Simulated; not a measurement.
{"formula": "SrZn", "space_group": "Pm-3m", "property": "orbital make-up of the electronic states", "method": {"name": "r²SCAN, with Löwdin's projections of the states", "program": "our DFT code", "known_error": "In our tests on 61 crystals, our DFT code and VASP agreed within 0.05 eV on a centre and 1 point on a share nine times in ten, but another choice of orbitals often changes a share by 10 to 60% of itself, and typically moves a centre by 0.1 eV, or by 0.3 for an early metal's d and 0.7 for a metal's p."}, "notes": ["Our DFT code projects the states on free atoms' orbitals, made orthogonal by Löwdin's method, and our own script averages over energy, so counts and shares are approximate.", "A shell's centre is the mean energy of the middle 80% of its filled states, over all its element's atoms, and its marks are the means around their 10% and 90% points. Its count includes its share of the bonds, so a formally empty shell has one too.", "In our tests against measurement (in arXiv:1505.05245 and arXiv:2007.11150), r²SCAN put the d states of Zn and Cd 1.6 to 3.2 eV too high.", "Energies are from the Fermi level, and states are counted down to −17 eV. A shell may have gaps between its marks, so its centre is a mean and needn't be a level. Weight in a distant band can pull a mark far out, and the centre too.", "Densities of states are of both spins, and are converged to about 5%, except beside narrow peaks and in dips. Those at the Fermi level are averaged over about 0.1 eV, so beside a steep edge they take in its tail.", "The empty d shell of Sr is projected on for the shares, and not for the counts.", "The d shell of Sr is wide enough to take in part of the neighbours' states, so its weight at the Fermi level can be too high."], "caution": "Some of these results are doubtful; see the notes after them.", "values": {"filled_shells": {"Zn 3d": {"electrons_per_atom": 10.0, "centre_eV": -7.19, "lower_mark_eV": -7.2, "upper_mark_eV": -7.1}}, "states_at_the_fermi_level_per_eV_per_atom": 0.66, "mean_states_per_eV_per_atom_in_ranges_from_the_fermi_level": {"−1.5 to 0 eV": 0.6, "−0.3 to 0 eV": 0.65, "0 to 0.3 eV": 0.66, "0 to 1.5 eV": 0.57}, "shares_at_the_fermi_level_percent": {"Sr 4d": 59, "the rest": 41}, "states_at_the_fermi_level_per_eV_per_atom_of_its_element": {"Sr 4d": 0.77, "Zn 3d": 0.005}}, "structure": {"cell": {"a": 3.884}, "sites": [["Sr", "1a", 0, 0, 0], ["Zn", "1b", 0.5, 0.5, 0.5]], "relaxed_in": "r²SCAN", "starting_structure": "a calculated one from the Alexandria database"}, "ground_state": {"method": "r²SCAN", "program": "our DFT code", "energy_above_hull_meV_per_atom": 39, "magnetic_order": "none"}, "notes_on_the_results": {"notes": ["Within 1.5 eV of the Fermi level the density of states, per eV and atom and averaged over about 0.1 eV, is highest (1.07) at −0.50 eV. It stays above half of that from −0.88 to +0.88 eV. Within 1.5 eV of the Fermi level it is lowest (0.21) at the lower end of that range.", "The rest of the states lies in shells that aren't named, such as most elements' outer s, or in no orbital, as between the atoms. At the Fermi level it is so large that the named shells are a poor description. Most metals' empty p shells aren't projected on, so their neighbours' counts and shares take in part of that weight.", "The remaining notes are on the crystal's structure and ground state.", "The crystal lies 39 meV per atom above another structure of this formula, one from the Materials Project in space group Pnma."]}, "run_times": {"this_property": ["Our DFT code, r²SCAN single point with density of states, 2 runs (2 atoms, 9×9×9 k-mesh, 17×17×17 k-mesh for the density of states): 4 to 8 s each on 4 vCPUs.", "Of these, the runs added for the analysis of the shells (methods run: r²SCAN) used 16 vCPU-seconds.", "Of these, the runs added for the analysis of the Fermi level (methods run: r²SCAN) used 32 vCPU-seconds.", "A calculation may also rest on runs that weren't added for it."]}}